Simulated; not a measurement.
{"formula": "Mn2Co2GeSi", "space_group": "Pmc2_1", "property": "plasma frequency and Fermi velocity", "method": {"name": "r²SCAN", "program": "The DFT code and BoltzTraP2 26.3.1", "known_error": "In our tests on 28 metals, its plasma frequencies missed the measured ones by 13% in the median and were mostly too high, most of all in the magnets Fe and FeSn, at 1.7 and 2.6 times the measured."}, "notes": ["BoltzTraP2 interpolated the bands from 594 irreducible k-points. The sums over the Fermi surface are at 300 K, without spin–orbit coupling. The plasma frequency is Drude's, unscreened. All electrons are taken to have one mean free path λ, which isn't calculated. Correlations that make electrons heavier are left out.", "These are the figures of the magnetic order that is given, and can change much with that order.", "The remaining notes are on the crystal's structure and ground state.", "r²SCAN puts the magnetic metals Cr, Fe and Co too low in energy beside many of their compounds, so one that has been made can seem unstable, most of all where that element is among its competing phases.", "r²SCAN can give a metal moments that are too large, or that the real one lacks, and can choose the wrong order.", "r²SCAN's large moments on Mn made several metals' volumes over 5% too large in our tests."], "structure": {"cell": {"a": 3.76, "b": 6.835, "c": 5.83}, "sites": [["Mn", "2a", 0, 0.0569, 0], ["Mn", "2b", 0.5, 0.4347, 0.0339], ["Co", "2a", 0, 0.3004, 0.3429], ["Co", "2b", 0.5, 0.1853, 0.6662], ["Ge", "2a", 0, 0.3684, 0.7394], ["Si", "2b", 0.5, 0.126, 0.2867]], "relaxed_in": "r²SCAN", "starting_structure": "a calculated one from the Materials Project"}, "values": {"plasma_frequency_eV": 2.82, "rms_fermi_velocity_1e5_m_per_s": 5.08, "resistivity_times_mean_free_path_1e-16_ohm_m2": 35.4, "lowest_plasma_frequency_eV": 2.62, "highest_plasma_frequency_eV": 3.0, "resistivity_times_mean_free_path_along_best_axis_1e-16_ohm_m2": 30.0, "resistivity_times_mean_free_path_along_worst_axis_1e-16_ohm_m2": 45.4, "spin_polarisation_of_current_percent": 98}, "ground_state": {"method": "r²SCAN", "program": "dft", "energy_above_hull_meV_per_atom": 37, "magnetic_order": "ferromagnetic"}, "notes_on_the_results": {"notes": ["The plasma frequency is 3.00 eV along c, 2.82 along b and 2.62 along a, with a root mean square of 2.82.", "The resistivity times λ is 30.0 × 10⁻¹⁶ Ω m² along c, 33.9 along b and 45.4 along a, with a harmonic mean of 35.4.", "The mean plasma frequency is 2.81 eV for the majority spin and 0.25 eV for the minority spin, which add in squares. In these sums the two spins have 0.13 and 0.02 states per eV and atom, with root-mean-square velocities of 5.44 and 1.21 × 10⁵ m/s. With one relaxation time, the current's spin polarisation is 98%, in favour of the majority spin."]}, "run_times": {"this_property": ["r²SCAN single point with band energies, 6 runs (12 atoms, 588 k-points, spin-polarised): from 37 s (bands at 96 k-points) to 76 s (bands at 320 k-points) on 16 vCPUs, summing to 5.8 min.", "BoltzTraP2, band interpolation and Boltzmann transport, 3 runs (12 atoms): from 7 s (11 bands, 96 irreducible k-points) to 13 s (12 bands, 594 irreducible k-points) on 4 vCPUs (AMD EPYC), summing to 31 s.", "Together these used 95 vCPU-minutes."]}}